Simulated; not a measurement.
{"formula": "Tl2S", "space_group": "P31m", "property": "band gap", "method": {"name": "HSE06, without phonons or spin–orbit coupling, but for the values that name the coupling", "program": "dft", "known_error": "In our tests on 150 semiconductors to which it gave 1 to 4 eV, HSE06 missed the measured gap by 0.3 eV on average, and was up to about 1 eV too narrow in ionic ones."}, "notes": ["HSE06's band edges were sought on its k-mesh, at points where the ground state's bands lie at or near their edges, and where its own levels pointed to a narrower gap. So a place that symmetry doesn't fix is usually taken from those bands, and is only rough.", "The change that spin–orbit coupling makes to the gap is from HSE06 made self-consistent with it.", "In our tests on 16 gaps under 4 eV, HSE06 with the coupling was 0.2 eV narrower than measured on average, and it can be 1 eV narrower in an ionic crystal.", "Coordinates of k are in the reciprocal axes of the conventional cell."], "values": {"band_gap_eV": 1.35, "gap_type": "indirect", "valence_top_at": "near k = (0.64, −0.32, 0.34)", "conduction_bottom_at": "M", "least_direct_gap_eV": 1.6, "least_direct_gap_at": "near k = (0.28, −0.14, 0.1)", "band_gap_with_spin_orbit_eV": 1.22, "least_direct_gap_with_spin_orbit_eV": 1.45}, "measured": ["Measured on Tl2S (R-3): band gap 1.2 eV.", "Measured on Tl2S (R-3): band gap 1.0 eV (approximate)."], "structure": {"cell": {"a": 7.032, "c": 6.082}, "sites": [["Tl", "3c", 0.2903, 0, 0], ["Tl", "3c", 0.6249, 0, 0.4521], ["S", "1a", 0, 0, 0.6264], ["S", "2b", "1/3", "2/3", 0.7713]], "relaxed_in": "r²SCAN+rVV10", "starting_structure": "a calculated one from the Materials Project"}, "ground_state": {"method": "r²SCAN+rVV10", "program": "dft", "energy_above_hull_meV_per_atom": 0, "band_gap_eV": 1.16, "band_gap_with_spin_orbit_eV": 1.04, "magnetic_order": "none"}, "notes_on_the_results": {"notes": ["The remaining notes are on the crystal's structure and ground state.", "The crystal's relaxation began in space group R3 with 27 atoms in the primitive cell, and ended within 0.03 Å of the higher symmetry of space group P31m."]}, "run_times": {"this_property": ["HSE06 single point with band energies, 2 runs (9 atoms): 23 s (3×3×3 k-mesh, bands at 5 k-points) and 50 s (80 k-points, bands at 4 k-points) on 16 vCPUs (AMD EPYC).", "HSE06+SOC single point with band energies (9 atoms, 3×3×3 k-mesh, bands at 5 k-points): 2.9 min on 16 vCPUs (AMD EPYC).", "Together these used 66 vCPU-minutes."]}}